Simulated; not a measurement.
{"formula": "BaSrCu2O4", "space_group": "Amm2", "property": "lattice thermal conductivity", "of": {"temperature_K": 300}, "method": {"name": "the phonons' Boltzmann equation with three-phonon, four-phonon and isotope scattering but none by spins, and wave-like tunnelling between branches, on forces from r²SCAN", "program": "The DFT code, phono3py 4.13 and FourPhonon 1.3, with our own scripts for the force constants", "known_error": "In our test of r²SCAN near 300 K on 44 crystals that are bonded in three dimensions, it lay typically 13% above single crystals' measured values and 50% above polycrystals', and one in ten was off by a factor of 2. None of those was a metal or a magnet, or held hydrogen."}, "notes": ["Ba and Sr are ordered here on sites with like surroundings, over which a real sample may mix them at random. The conductivity is the ordered model's. Scattering by disorder is left out, so the disordered alloy's may be several times lower, above all where it mixes unlike masses.", "The conductivity is a mean over directions, for the perfect lattice as it is at 0 K, whether or not that survives to this temperature.", "The force constants were fitted to the forces in 86 randomly displaced supercells, with Born charges found by perturbation theory with PBEsol+U, on the crystal as relaxed in that, with a U of 7 eV on Cu.", "The strongest bonds set the cubic forces' share, which says little of a loosely held atom.", "The carriers' medians are weighted by the heat that each mode carries, and that of the free path needn't be the product of the other two. These medians follow whichever modes still carry the heat, so more scattering can raise them.", "Branches are counted from the lowest at each wavevector.", "The phonons' mesh has 1,350 wavevectors, and a listed mode's share of the heat is that of all its equivalent wavevectors together. The modes nearest Γ also stand for the longer waves that the mesh misses, so their shares, and those of the lowest frequencies, depend on the mesh.", "Tunnelling between branches is in the conductivity, and is left out of the shares of the heat and of the medians.", "An element's sites are numbered in the order in which the structure lists them.", "The heat capacity and the diffusivity too are the vibrations' alone.", "Wavevectors q are in the reciprocal axes of the conventional cell.", "The remaining notes are on the crystal's structure and ground state.", "r²SCAN can choose the wrong magnetic order, or give one to a crystal that really has none."], "caution": "The crystal's structure or ground state is in some doubt; see the notes after the results.", "values": {"conductivity_W_per_m_K": 3.6, "conductivity_by_axis_W_per_m_K": {"a": 5.1, "b": 2.7, "c": 3.0}, "isotopically_pure_conductivity_W_per_m_K": 3.6, "conductivity_in_100_nm_grains_W_per_m_K": 2.7, "conductivity_by_axis_within_one_100_nm_grain_W_per_m_K": {"a": 4.0, "b": 2.1, "c": 2.1}, "frequency_below_which_heat_is_carried_in_100_nm_grains_cm-1": {"50%": 75, "90%": 290}, "percent_of_heat_by_the_lowest_three_branches_in_100_nm_grains": 63, "lattice_thermal_diffusivity_mm2_per_s": 1.6, "isochoric_heat_capacity_MJ_per_m3_K": 2.3, "heat_carriers": {"median_free_path_nm": 17, "median_speed_km_per_s": 2.6, "median_lifetime_ps": 6.7, "percent_of_heat_capacity_that_carries_half_the_heat": 1.3}, "frequency_below_which_heat_is_carried_cm-1": {"50%": 59, "90%": 232}, "percent_of_heat_by_frequency_cm-1": {"0 to 50": 38, "50 to 100": 38, "100 to 150": 8, "150 to 200": 4, "200 to 250": 2, "250 to 300": 2, "300 to 350": 2, "350 to 400": 1, "over 400": 4}, "percent_of_heat_by_branch": {"1": 21, "2": 28, "3": 22, "4": 5, "5": 3, "6": 3, "7 to 24": 18}, "modes_that_carry_the_most_heat": [{"branch": 2, "at": "q = (1/15, 0, 0)", "equivalent_wavevectors": 2, "frequency_cm-1": 18, "speed_km_per_s": 3.3, "lifetime_ps": 140, "percent_of_heat": 4.0}, {"branch": 3, "at": "q = (1/15, 0, 1/3)", "equivalent_wavevectors": 4, "frequency_cm-1": 53, "speed_km_per_s": 5.8, "lifetime_ps": 17, "percent_of_heat": 2.9}, {"branch": 3, "at": "q = (1/15, 1/15, 1/3)", "equivalent_wavevectors": 8, "frequency_cm-1": 56, "speed_km_per_s": 5.3, "lifetime_ps": 11, "percent_of_heat": 2.7}, {"branch": 2, "at": "q = (0, 0, 1/3)", "equivalent_wavevectors": 2, "frequency_cm-1": 22, "speed_km_per_s": 3.2, "lifetime_ps": 78, "percent_of_heat": 2.6}, {"branch": 3, "at": "q = (0, 1/15, 1/3)", "equivalent_wavevectors": 4, "frequency_cm-1": 46, "speed_km_per_s": 5.3, "lifetime_ps": 13, "percent_of_heat": 1.9}, {"branch": 3, "at": "q = (0, 0, 1/3)", "equivalent_wavevectors": 2, "frequency_cm-1": 42, "speed_km_per_s": 6.0, "lifetime_ps": 16, "percent_of_heat": 1.8}, {"branch": 3, "at": "q = (1/15, 0, 0)", "equivalent_wavevectors": 2, "frequency_cm-1": 32, "speed_km_per_s": 5.7, "lifetime_ps": 22, "percent_of_heat": 1.7}, {"branch": 3, "at": "q = (0, 1/15, 0)", "equivalent_wavevectors": 2, "frequency_cm-1": 25, "speed_km_per_s": 4.2, "lifetime_ps": 34, "percent_of_heat": 1.6}], "heat_capacity_weighted_anharmonic_linewidth_percent_of_frequency": 3.3, "cubic_forces_at_classical_thermal_displacements_percent_of_harmonic": 19, "four_phonon_percent_of_heat_carrying_phonons_scattering": 11, "tunnelling_percent_of_conductivity": 7}, "structure": {"cell": {"a": 3.974, "b": 3.785, "c": 16.406}, "sites": [["Ba", "2a", 0, 0, 0], ["Sr", "2b", 0.5, 0, 0.3319], ["Cu", "2a", 0, 0, 0.7288], ["Cu", "2b", 0.5, 0, 0.6064], ["O", "2a", 0, 0, 0.6151], ["O", "2a", 0, 0, 0.8427], ["O", "2b", 0.5, 0, 0.4887], ["O", "2b", 0.5, 0, 0.7226]], "relaxed_in": "r²SCAN", "starting_structure": "a calculated one from the Open Quantum Materials Database"}, "ground_state": {"method": "r²SCAN", "program": "dft", "energy_above_hull_meV_per_atom": 21, "magnetic_order": "antiferromagnetic"}, "notes_on_the_results": {"notes": ["The forces are those of the antiferromagnetic state that was calculated, at 0 K. Its spins then have less symmetry than the crystal, so the fit averages the force constants over their domains, and misses the harmonic forces by 2.8%. Heat that the spins carry is left out, and so is their scattering of phonons. That scattering would lower the lattice's part, above all where the spins are disordered. In our test at 300 K, MnF₂, MnO and MnTe, and NiO and Fe₂O₃ with a U, came out at 0.7 to 1.4 times their measured conductivities, but Cr₂O₃ at 3.4 times.", "The conductivity would be 14% higher without four-phonon scattering, and 2% lower in the relaxation-time approximation.", "Our own correction for the longest sound waves, which phono3py's mesh samples poorly, gives 11% of the conductivity.", "The grains' walls are taken to scatter every phonon. The conductivity in grains includes 0.25 W/(m K) of tunnelling, which was calculated again with the walls' scattering added to the modes' widths. The values by axis within one grain include tunnelling.", "Tunnelling isn't calculated again for the mean values without four-phonon scattering and with one isotope of each element, but is held at 0.24 W/(m K).", "By the fitted force constants, the lowest optical mode at Γ is 70 cm⁻¹, moving the atoms mostly along b, with 32% of its kinetic energy on O (24% on O2), 30% on Cu (21% on Cu1), 26% on Ba and 13% on Sr; and the lowest mode of the waves that double the cell, at the zone-boundary point q = (0, 0, 1), is 29 cm⁻¹, moving the atoms mostly along b, with 47% of its kinetic energy on Ba, 21% on O, 19% on Cu (13% on Cu2) and 14% on Sr. Under 40 cm⁻¹ the fit can be off by tens of cm⁻¹, and can hide a weak instability. A mode can be low because its atoms are heavy, so these shares needn't show which atom is held most loosely.", "A separate calculation of its harmonic spectrum, by frozen waves, found no imaginary mode at its own wavevectors.", "The remaining notes are on the crystal's structure and ground state.", "Without a U, the gap in r²SCAN of a compound with moments on an open d shell can be several times too narrow."]}, "run_times": {"this_property": ["Drawing of randomly displaced supercells: 2 s on 4 vCPUs (AMD EPYC).", "r²SCAN single point, 90 runs (spin-polarised): from 11 s (48 atoms, 6 k-points) to 85 s (80 atoms, 18 k-points) on 16 vCPUs (AMD EPYC), summing to 49 min.", "PBEsol+U single point, 4 runs (16 atoms, spin-polarised): from 12 s (24 k-points, light settings) to 28 s (50 k-points) on 4 vCPUs (AMD EPYC), summing to 77 s.", "PBEsol+U single point (16 atoms, 196 k-points, spin-polarised): 20 s on 16 vCPUs (AMD EPYC).", "PBEsol+U search for the lowest filling of the orbitals, 2 runs (16 atoms, 12 k-points, spin-polarised, light settings): 11 to 15 s each on 4 vCPUs (AMD EPYC).", "PBEsol+U relaxation (16 atoms, 50 k-points, spin-polarised, 6 steps): 17 s on 16 vCPUs (AMD EPYC).", "PBEsol+U single point with band energies, 3 runs (16 atoms, 196 k-points, spin-polarised): from 31 s (bands at 15 k-points) to 56 s (bands at 156 k-points) on 16 vCPUs (AMD EPYC), summing to 2.3 min.", "PBEsol+U DFPT permittivity and Born charges with their ground state (16 atoms, 112 k-points, further k-points of its own for the field's response, spin-polarised): 2.7 min on 16 vCPUs (AMD EPYC).", "phono3py and FourPhonon, phonon Boltzmann transport with three-phonon scattering and randomly sampled four-phonon processes, after a fit of force constants to given forces (8 atoms, 1,350 three-phonon q-points): 4.3 min on 16 vCPUs (AMD EPYC).", "Together these used 16 vCPU-hours."]}}